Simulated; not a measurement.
{"material": "β-In₀.₂₅Ga₁.₇₅O₃/β-Al₀.₂₅In₀.₂₅Ga₁.₅O₃ on β-Ga₂O₃(−201)", "family": "junctions of β-Ga₂O₃'s alloys", "design": {"substrate": "beta-Ga2O3", "face": "-201", "first": "beta-In0.25Ga1.75O3", "second": "beta-Al0.25In0.25Ga1.5O3"}, "junction": "β-In₀.₂₅Ga₁.₇₅O₃/β-Al₀.₂₅In₀.₂₅Ga₁.₅O₃ on β-Ga₂O₃(−201)", "structure": "β-gallia", "substrate": "β-Ga₂O₃", "face": "(−201)", "method": {"program": "dft", "version": "0.2.0 for most permittivities and relaxations of superlattices", "settings": "PAW at 520 eV. Each layer is relaxed in r²SCAN as a strained bulk crystal. Its band edges are those of a dielectric-dependent hybrid, which is PBE0 with its share of exact exchange set once to the inverse of the layer's electronic permittivity in r²SCAN. r²SCAN adds the shifts from a finer k-mesh and from spin–orbit coupling. The potentials at the atoms of an r²SCAN superlattice line up the two layers, whose middles are held while the interfaces relax, and the barriers are the mean of its two interfaces'."}, "check_against_measurements": {"summary": "The barrier for electrons was compared with 10 measured junctions of β-(Al,Ga)₂O₃ on β-Ga₂O₃ (Bhuiyan et al., 2020, 2021 and 2023; Wakabayashi et al., 2018), each a valence offset from photoemission plus measured gaps, with up to 52% Al, which was rounded to eighths. Its mean error was 0.07 eV in a value and 0.12 eV in a change between two junctions, but nine of the ten come from one laboratory and are uncertain by 0.15 to 0.2 eV, and four are on (100), which isn't offered here since its calculated value depends by up to 0.2 eV on where the alloy's cell is cut. The barrier for holes, on which the type of alignment rests, failed its check, and the face's effect, alloys with In or more Al, other substrates and the gaps are unchecked.", "properties": {"barrier for electrons": {"bar": "met", "least_change_taken_as_resolved": "0.2 eV"}}, "failed": {"barrier for holes": "an error in a change of 0.133 eV, against a bar of 0.06 and 0.125 for predicting no change"}}, "warnings": "An alloy is one small ordered cell, the interfaces are undoped, and the atoms don't vibrate. Whether a layer could be grown, or would relax its strain, separate or take another structure, is untested.", "definitions": "The barrier for electrons is the second layer's conduction edge less the first's, and that for holes is the first's valence edge less the second's. Of the four methods, the last is the result, and the only one that the check against measurements speaks of. The substrate only sets the lattice in the plane. Strain is positive under tension, against a lattice that in an alloy is interpolated linearly between calculated ones.", "barriers_from_the_first_layer_into_the_second_eV": {"r²SCAN": {"electrons": 0.139, "holes": -0.017}, "HSE06": {"electrons": 0.125, "holes": -0.024}, "dielectric-dependent hybrid": {"electrons": 0.155, "holes": 0.025}, "that hybrid with spin–orbit coupling": {"electrons": 0.155, "holes": 0.025}}, "calculated_alignment": "between straddling and staggered, as one barrier is under 0.1 eV", "layers": [{"material": "β-In₀.₂₅Ga₁.₇₅O₃", "is_an_ordered_model_of_an_alloy": true, "strains_along_the_cell_vectors_in_the_plane_percent": [-1.73, -1.52], "principal_strains_in_the_plane_percent": [-1.73, -1.52], "strain_along_the_growth_percent": 1.47, "mean_bonds_A": {"In–O": 2.131, "Ga–O": 1.998, "Ga–O in tetrahedra": 1.841}, "electronic_permittivity_r2scan": 3.8, "share_of_exact_exchange": 0.263, "orbitals_of_the_edges_r2scan": {"valence": {"O 2p": 0.982, "Ga 4p": 0.005, "Ga 3d": 0.007}, "conduction": {"O 2s": 0.312, "O 2p": 0.015, "In 5s": 0.106, "Ga 4s": 0.551, "Ga 4p": 0.015}}, "gap_eV": {"r²SCAN": 2.869, "HSE06": 4.012, "dielectric-dependent hybrid": 4.871, "that hybrid with spin–orbit coupling": 4.871}, "structure_before_relaxing_A": {"symbols": ["O", "O", "O", "O", "O", "O", "O", "O", "O", "O", "O", "O", "In", "Ga", "Ga", "Ga", "Ga", "Ga", "Ga", "Ga"], "cell": [[14.736743, 0.0, 0.0], [0.0, 3.039, 0.0], [3.49554, 0.0, 4.776452]], "positions": [[3.307989, 0.0, 1.03649], [10.67636, 1.5195, 1.03649], [13.0742, 0.0, 1.050819], [5.705828, 1.5195, 1.050819], [8.235743, 0.0, 1.26576], [15.604115, 1.5195, 1.26576], [9.99654, 0.0, 3.510692], [2.628169, 1.5195, 3.510692], [5.158084, 0.0, 3.725632], [12.526455, 1.5195, 3.725632], [14.924294, 0.0, 3.739962], [7.555923, 1.5195, 3.739962], [5.031466, 0.0, 0.028659], [12.399838, 1.5195, 0.028659], [13.200817, 0.0, 4.747793], [5.832445, 1.5195, 4.747793], [14.756219, 0.0, 1.838934], [7.387848, 1.5195, 1.838934], [3.476064, 0.0, 2.937518], [10.844436, 1.5195, 2.937518]]}, "structure_after_relaxing_A": {"symbols": ["O", "O", "O", "O", "O", "O", "O", "O", "O", "O", "O", "O", "In", "Ga", "Ga", "Ga", "Ga", "Ga", "Ga", "Ga"], "cell": [[14.736743, 0.0, 0.0], [0.0, 3.039, 0.0], [3.434852, 0.0, 4.799467]], "positions": [[3.158872, 0.0, 1.077768], [10.693523, 1.5195, 0.992275], [13.031119, 0.0, 1.060572], [5.746108, 1.5195, 1.242337], [8.277822, -0.0, 1.256624], [15.507452, 1.5195, 1.295759], [10.113248, -0.0, 3.423525], [2.555837, 1.5195, 3.535228], [5.003913, 0.0, 3.806864], [12.551411, 1.5195, 3.733213], [14.893311, -0.0, 3.752613], [7.410018, 1.5195, 3.72015], [5.070134, -0.0, 0.001222], [12.417858, 1.5195, -0.011127], [13.17319, 0.0, 4.773015], [5.647355, 1.5195, 4.807818], [14.676385, 0.0, 1.891449], [7.440433, 1.5195, 1.869412], [3.389092, -0.0, 2.931362], [10.958874, 1.5195, 2.834595]]}}, {"material": "β-Al₀.₂₅In₀.₂₅Ga₁.₅O₃", "is_an_ordered_model_of_an_alloy": true, "strains_along_the_cell_vectors_in_the_plane_percent": [-1.28, -1.01], "principal_strains_in_the_plane_percent": [-1.28, -1.01], "strain_along_the_growth_percent": 1.0, "mean_bonds_A": {"In–O": 2.131, "Al–O": 1.944, "Ga–O": 2.0, "Ga–O in tetrahedra": 1.842}, "electronic_permittivity_r2scan": 3.69, "share_of_exact_exchange": 0.271, "orbitals_of_the_edges_r2scan": {"valence": {"O 2p": 0.982, "Ga 4p": 0.007, "Ga 3d": 0.006}, "conduction": {"O 2s": 0.305, "O 2p": 0.037, "In 5s": 0.121, "Al 3s": 0.037, "Ga 4s": 0.483, "Ga 4p": 0.015}}, "gap_eV": {"r²SCAN": 2.991, "HSE06": 4.112, "dielectric-dependent hybrid": 5.05, "that hybrid with spin–orbit coupling": 5.051}, "structure_before_relaxing_A": {"symbols": ["O", "O", "O", "O", "O", "O", "O", "O", "O", "O", "O", "O", "In", "Al", "Ga", "Ga", "Ga", "Ga", "Ga", "Ga"], "cell": [[14.736743, 0.0, 0.0], [0.0, 3.039, 0.0], [3.472032, 0.0, 4.743483]], "positions": [[3.302887, 0.0, 1.029336], [10.671259, 1.5195, 1.029336], [13.069028, 0.0, 1.043566], [5.700656, 1.5195, 1.043566], [8.229513, 0.0, 1.257023], [15.597885, 1.5195, 1.257023], [9.979262, 0.0, 3.48646], [2.61089, 1.5195, 3.48646], [5.139747, 0.0, 3.699917], [12.508119, 1.5195, 3.699917], [14.905888, 0.0, 3.714148], [7.537516, 1.5195, 3.714148], [5.031325, 0.0, 0.028461], [12.399697, 1.5195, 0.028461], [13.17745, 0.0, 4.715023], [5.809078, 1.5195, 4.715023], [14.747169, 0.0, 1.826241], [7.378797, 1.5195, 1.826241], [3.461606, 0.0, 2.917242], [10.829978, 1.5195, 2.917242]]}, "structure_after_relaxing_A": {"symbols": ["O", "O", "O", "O", "O", "O", "O", "O", "O", "O", "O", "O", "In", "Al", "Ga", "Ga", "Ga", "Ga", "Ga", "Ga"], "cell": [[14.736743, 0.0, 0.0], [0.0, 3.039, 0.0], [3.438951, 0.0, 4.758218]], "positions": [[3.142966, 0.0, 1.082797], [10.761556, 1.5195, 0.967357], [13.022119, 0.0, 0.982938], [5.770887, 1.5195, 1.218774], [8.31709, 0.0, 1.245027], [15.487959, 1.5195, 1.294077], [10.131412, 0.0, 3.400973], [2.50077, 1.5195, 3.550565], [4.975106, 0.0, 3.77176], [12.589579, 1.5195, 3.683745], [14.933724, 0.0, 3.734277], [7.403017, 1.5195, 3.688176], [5.056869, 0.0, 0.00844], [12.40517, 1.5195, -0.012486], [13.216237, 0.0, 4.727963], [5.628501, 1.5195, 4.768727], [14.64054, 0.0, 1.871549], [7.462175, 1.5195, 1.839308], [3.332753, 0.0, 2.942652], [10.978513, 1.5195, 2.815558]]}}], "superlattice": {"thicknesses_A": {"β-Al₀.₂₅In₀.₂₅Ga₁.₅O₃": 14.3, "β-In₀.₂₅Ga₁.₇₅O₃": 14.4}, "atoms_held": [1, 4, 7, 10, 13, 16, 19, 22, 25, 28, 31, 34, 37, 40, 43, 46, 49, 52, 55, 58, 61, 64, 67, 70, 73, 76, 79, 82, 85, 88, 91, 94, 97, 100, 103, 106, 109, 112, 115, 118], "structure_before_relaxing_A": {"symbols": ["O", "O", "O", "O", "O", "O", "O", "O", "O", "O", "O", "O", "O", "O", "O", "O", "O", "O", "O", "O", "O", "O", "O", "O", "O", "O", "O", "O", "O", "O", "O", "O", "O", "O", "O", "O", "In", "In", "In", "Al", "Al", "Al", "Ga", "Ga", "Ga", "Ga", "Ga", "Ga", "Ga", "Ga", "Ga", "Ga", "Ga", "Ga", "Ga", "Ga", "Ga", "Ga", "Ga", "Ga", "O", "O", "O", "O", "O", "O", "O", "O", "O", "O", "O", "O", "O", "O", "O", "O", "O", "O", "O", "O", "O", "O", "O", "O", "O", "O", "O", "O", "O", "O", "O", "O", "O", "O", "O", "O", "In", "In", "In", "Ga", "Ga", "Ga", "Ga", "Ga", "Ga", "Ga", "Ga", "Ga", "Ga", "Ga", "Ga", "Ga", "Ga", "Ga", "Ga", "Ga", "Ga", "Ga", "Ga", "Ga"], "cell": [[14.736743, 0.0, 0.0], [0.0, 3.039, 0.0], [5.884666, 0.0, 28.673055]], "positions": [[3.142966, 0.0, 1.082797], [6.581917, 0.0, 5.841015], [10.020868, 0.0, 10.599233], [10.761556, 1.5195, 0.967357], [14.200507, 1.5195, 5.725575], [2.902715, 1.5195, 10.483793], [13.022119, 0.0, 0.982938], [1.724327, 0.0, 5.741156], [5.163278, 0.0, 10.499374], [5.770887, 1.5195, 1.218774], [9.209838, 1.5195, 5.976992], [12.648789, 1.5195, 10.73521], [8.31709, 0.0, 1.245027], [11.756041, 0.0, 6.003245], [15.194992, 0.0, 10.761463], [0.751216, 1.5195, 1.294077], [4.190167, 1.5195, 6.052295], [7.629118, 1.5195, 10.810513], [10.131412, 0.0, 3.400973], [13.570363, 0.0, 8.159191], [17.009314, 0.0, 12.917409], [2.50077, 1.5195, 3.550565], [5.939721, 1.5195, 8.308783], [9.378672, 1.5195, 13.067001], [4.975106, 0.0, 3.77176], [8.414057, 0.0, 8.529978], [11.853008, 0.0, 13.288196], [12.589579, 1.5195, 3.683745], [16.02853, 1.5195, 8.441963], [4.730738, 1.5195, 13.200181], [14.933724, 0.0, 3.734277], [3.635932, 0.0, 8.492495], [7.074883, 0.0, 13.250713], [7.403017, 1.5195, 3.688176], [10.841968, 1.5195, 8.446394], [14.280919, 1.5195, 13.204612], [5.056869, 0.0, 0.00844], [8.49582, 0.0, 4.766658], [11.934771, 0.0, 9.524876], [18.289836, 1.5195, 28.660569], [1.107378, 1.5195, 4.745732], [4.546329, 1.5195, 9.50395], [13.216237, 0.0, 4.727963], [16.655188, 0.0, 9.486181], [5.357396, 0.0, 14.244399], [5.628501, 1.5195, 4.768727], [9.067452, 1.5195, 9.526945], [12.506403, 1.5195, 14.285163], [14.64054, 0.0, 1.871549], [3.342748, 0.0, 6.629767], [6.781699, 0.0, 11.387985], [7.462175, 1.5195, 1.839308], [10.901126, 1.5195, 6.597526], [14.340077, 1.5195, 11.355744], [3.332753, 0.0, 2.942652], [6.771704, 0.0, 7.70087], [10.210655, 0.0, 12.459088], [10.978513, 1.5195, 2.815558], [14.417464, 1.5195, 7.573776], [3.119672, 1.5195, 12.331994], [13.475725, 0.0, 15.352422], [16.910577, 0.0, 20.151889], [5.608686, 0.0, 24.951356], [6.273633, 1.5195, 15.266929], [9.708485, 1.5195, 20.066396], [13.143337, 1.5195, 24.865863], [8.611229, 0.0, 15.335226], [12.046081, 0.0, 20.134693], [15.480933, 0.0, 24.93416], [16.062961, 1.5195, 15.516991], [4.76107, 1.5195, 20.316458], [8.195922, 1.5195, 25.115925], [3.857932, 0.0, 15.531278], [7.292784, 0.0, 20.330745], [10.727636, 0.0, 25.130212], [11.087562, 1.5195, 15.570413], [14.522414, 1.5195, 20.36988], [17.957266, 1.5195, 25.169347], [5.693358, 0.0, 17.698179], [9.12821, 0.0, 22.497646], [12.563062, 0.0, 27.297113], [12.87269, 1.5195, 17.809882], [16.307542, 1.5195, 22.609349], [19.742394, 1.5195, 27.408816], [15.320766, 0.0, 18.081518], [18.755618, 0.0, 22.880985], [7.453727, 0.0, 27.680452], [8.131521, 1.5195, 18.007867], [11.566373, 1.5195, 22.807334], [15.001225, 1.5195, 27.606801], [10.473421, 0.0, 18.027267], [13.908273, 0.0, 22.826734], [17.343125, 0.0, 27.626201], [17.726871, 1.5195, 17.994804], [6.42498, 1.5195, 22.794271], [9.859832, 1.5195, 27.593738], [15.386987, 0.0, 14.275876], [4.085096, 0.0, 19.075343], [7.519948, 0.0, 23.87481], [7.997968, 1.5195, 14.263527], [11.43282, 1.5195, 19.062994], [14.867672, 1.5195, 23.862461], [8.7533, 0.0, 19.047669], [12.188152, 0.0, 23.847136], [15.623004, 0.0, 28.646603], [15.964208, 1.5195, 19.082472], [19.39906, 1.5195, 23.881939], [2.212503, 1.5195, 0.008351], [10.256495, 0.0, 16.166103], [13.691347, 0.0, 20.96557], [17.126199, 0.0, 25.765037], [17.757286, 1.5195, 16.144066], [6.455395, 1.5195, 20.943533], [9.890247, 1.5195, 25.743], [13.705945, 0.0, 17.206016], [17.140797, 0.0, 22.005483], [5.838906, 0.0, 26.80495], [6.538984, 1.5195, 17.109249], [9.973836, 1.5195, 21.908716], [13.408688, 1.5195, 26.708183]]}, "structure_after_relaxing_A": {"symbols": ["O", "O", "O", "O", "O", "O", "O", "O", "O", "O", "O", "O", "O", "O", "O", "O", "O", "O", "O", "O", "O", "O", "O", "O", "O", "O", "O", "O", "O", "O", "O", "O", "O", "O", "O", "O", "In", "In", "In", "Al", "Al", "Al", "Ga", "Ga", "Ga", "Ga", "Ga", "Ga", "Ga", "Ga", "Ga", "Ga", "Ga", "Ga", "Ga", "Ga", "Ga", "Ga", "Ga", "Ga", "O", "O", "O", "O", "O", "O", "O", "O", "O", "O", "O", "O", "O", "O", "O", "O", "O", "O", "O", "O", "O", "O", "O", "O", "O", "O", "O", "O", "O", "O", "O", "O", "O", "O", "O", "O", "In", "In", "In", "Ga", "Ga", "Ga", "Ga", "Ga", "Ga", "Ga", "Ga", "Ga", "Ga", "Ga", "Ga", "Ga", "Ga", "Ga", "Ga", "Ga", "Ga", "Ga", "Ga", "Ga"], "cell": [[14.736743, 0.0, 0.0], [0.0, 3.039, 0.0], [5.884666, 0.0, 28.673055]], "positions": [[3.145289, 0.0, 1.075876], [6.581917, 0.0, 5.841015], [10.027114, 0.0, 10.587769], [10.769787, 1.5195, 0.953474], [14.200507, 1.5195, 5.725575], [2.89977, 1.5195, 10.482063], [13.035045, 0.0, 0.966455], [1.724327, 0.0, 5.741156], [5.158797, -0.0, 10.495855], [5.772896, 1.5195, 1.20988], [9.209838, 1.5195, 5.976992], [12.642441, 1.5195, 10.741207], [8.321745, 0.0, 1.240575], [11.756041, 0.0, 6.003245], [15.188053, -0.0, 10.755248], [0.756724, 1.5195, 1.286931], [4.190167, 1.5195, 6.052295], [7.631529, 1.5195, 10.81304], [10.131615, 0.0, 3.396055], [13.570363, 0.0, 8.159191], [16.997118, -0.0, 12.910133], [2.500322, 1.5195, 3.547873], [5.939721, 1.5195, 8.308783], [9.432699, 1.5195, 13.041253], [4.973283, -0.0, 3.770484], [8.414057, 0.0, 8.529978], [11.884013, 0.0, 13.293659], [12.586537, 1.5195, 3.679065], [16.02853, 1.5195, 8.441963], [4.703292, 1.5195, 13.216491], [14.932759, -0.0, 3.731171], [3.635932, 0.0, 8.492495], [7.027103, -0.0, 13.242122], [7.40391, 1.5195, 3.684496], [10.841968, 1.5195, 8.446394], [14.295293, 1.5195, 13.206202], [5.058821, 0.0, -0.003033], [8.49582, 0.0, 4.766658], [11.938558, 0.0, 9.518562], [18.303325, 1.5195, 28.647688], [1.107378, 1.5195, 4.745732], [4.54339, 1.5195, 9.499807], [13.213856, -0.0, 4.722534], [16.655188, 0.0, 9.486181], [5.318535, -0.0, 14.265097], [5.628126, 1.5195, 4.765102], [9.067452, 1.5195, 9.526945], [12.526688, 1.5195, 14.294028], [14.647756, 0.0, 1.865791], [3.342748, 0.0, 6.629767], [6.776571, -0.0, 11.379017], [7.464503, 1.5195, 1.832304], [10.901126, 1.5195, 6.597526], [14.337772, 1.5195, 11.357916], [3.3321, -0.0, 2.936244], [6.771704, 0.0, 7.70087], [10.258867, 0.0, 12.438148], [10.975783, 1.5195, 2.804406], [14.417464, 1.5195, 7.573776], [3.109639, 1.5195, 12.329327], [13.47362, -0.0, 15.359478], [16.910577, 0.0, 20.151889], [5.602446, -0.0, 24.963434], [6.264905, 1.5195, 15.281464], [9.708485, 1.5195, 20.066396], [13.146445, 1.5195, 24.867716], [8.599276, -0.0, 15.350563], [12.046081, 0.0, 20.134693], [15.486045, 0.0, 24.937156], [16.060721, 1.5195, 15.525857], [4.76107, 1.5195, 20.316458], [8.202785, 1.5195, 25.109205], [3.852298, -0.0, 15.535688], [7.292784, 0.0, 20.330745], [10.73468, 0.0, 25.136137], [11.082952, 1.5195, 15.577977], [14.522414, 1.5195, 20.36988], [17.95556, 1.5195, 25.167252], [5.693323, -0.0, 17.70368], [9.12821, 0.0, 22.497646], [12.575167, 0.0, 27.304426], [12.873376, 1.5195, 17.812989], [16.307542, 1.5195, 22.609349], [19.689175, 1.5195, 27.436503], [15.322845, 0.0, 18.083064], [18.755618, 0.0, 22.880985], [7.42317, -0.0, 27.675279], [8.134358, 1.5195, 18.012708], [11.566373, 1.5195, 22.807334], [15.027691, 1.5195, 27.591826], [10.47413, 0.0, 18.03053], [13.908273, 0.0, 22.826734], [17.389804, 0.0, 27.634714], [17.726475, 1.5195, 17.99843], [6.42498, 1.5195, 22.794271], [9.84595, 1.5195, 27.591768], [15.38503, -0.0, 14.287085], [4.085096, 0.0, 19.075343], [7.516314, -0.0, 23.880512], [7.984378, 1.5195, 14.276458], [11.43282, 1.5195, 19.062994], [14.870467, 1.5195, 23.866223], [8.755781, 0.0, 19.052742], [12.188152, 0.0, 23.847136], [15.661429, 0.0, 28.626148], [15.964455, 1.5195, 19.086542], [19.39906, 1.5195, 23.881939], [2.19262, 1.5195, 9.5e-05], [10.249421, -0.0, 16.171382], [13.691347, 0.0, 20.96557], [17.131629, 0.0, 25.773541], [17.754637, 1.5195, 16.151056], [6.455395, 1.5195, 20.943533], [9.892692, 1.5195, 25.740439], [13.706477, 0.0, 17.212922], [17.140797, 0.0, 22.005483], [5.790779, -0.0, 26.826659], [6.541452, 1.5195, 17.120634], [9.973836, 1.5195, 21.908716], [13.41839, 1.5195, 26.711014]]}}, "run_times": ["r²SCAN relaxation of a strained layer in the DFT code (20 atoms): 43 s on 16 vCPUs (AMD EPYC).", "r²SCAN bands and permittivity of a strained layer in the DFT code (20 atoms): 186 s on 16 vCPUs (AMD EPYC).", "r²SCAN, HSE06, dielectric-dependent hybrid and spin–orbit levels of a strained layer in the DFT code (20 atoms): 80 s on 16 vCPUs (AMD EPYC).", "r²SCAN relaxation of a strained layer in the DFT code (20 atoms): 108 s on 16 vCPUs (Intel Xeon).", "r²SCAN bands and permittivity of a strained layer in the DFT code (20 atoms): 97 s on 16 vCPUs (Intel Xeon).", "r²SCAN, HSE06, dielectric-dependent hybrid and spin–orbit levels of a strained layer in the DFT code (20 atoms): 80 s on 16 vCPUs (Intel Xeon).", "r²SCAN relaxation of the superlattice (120 atoms): 93 s on 16 vCPUs (AMD EPYC)."]}